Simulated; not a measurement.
{"formula": "K3GdF6", "space_group": "P2_1/c", "property": "relaxed structure and ground state", "method": {"name": "PBE+D3", "program": "dft", "in_general": "The crystal is relaxed with density functional theory in a plane-wave PAW code, using PBE+D3, with spin. That is PBE, a GGA functional, with the D3(BJ) correction for dispersion forces. DFT starts from a learned potential's guess (PET-MAD or PET-OMat) where that lies near the starting structure, and from the starting structure too where the guess goes far. A few collinear magnetic orders are tried wherever a moment survives, and the relaxation keeps the starting symmetry unless such an order lowers it. All this is at 0 K, for perfectly ordered crystals, without zero-point energy, spin–orbit coupling or a Hubbard U."}, "notes": ["This is the lowest state found from eight collinear starts."], "caution": "Some of these results are doubtful; see the notes after them.", "structure": {"cell": {"a": 6.369, "b": 6.632, "c": 10.995, "beta": 124.27}, "sites": [["K", "2a", 0, 0, 0], ["K", "4e", 0.2251, 0.054, 0.7436], ["Gd", "2d", 0.5, 0, 0.5], ["F", "4e", 0.1637, 0.1793, 0.4469], ["F", "4e", 0.2506, 0.7273, 0.4224], ["F", "4e", 0.3973, 0.0653, 0.2736]], "relaxed_in": "PBE+D3", "starting_structure": "a calculated one from the Materials Project", "before_relaxation": {"space_group": "P2_1/c", "cell": {"a": 6.321, "b": 6.611, "c": 10.834, "beta": 124}, "sites": [["K", "2a", 0, 0, 0], ["K", "4e", 0.2217, 0.0571, 0.7424], ["Gd", "2d", 0.5, 0, 0.5], ["F", "4e", 0.1635, 0.1791, 0.448], ["F", "4e", 0.2471, 0.7288, 0.4207], ["F", "4e", 0.3966, 0.0674, 0.2717]]}}, "values": {"volume_Å3_per_atom": 19.19, "density_g_per_cm3": 3.36, "formation_energy_eV_per_atom": -3.347, "band_gap_eV": 4.55, "least_direct_gap_eV": 5.43, "magnetic_order": "ferromagnetic", "net_spin_moment_μB_per_formula_unit": 7.0, "largest_atomic_spin_moment_μB": 6.78}, "notes_on_the_results": {"notes": ["Relaxed K₃GdF₆: space group P2_1/c, 20 atoms in the primitive cell, 19.19 Å³ per atom, 3.36 g/cm³", "Neighbours: K1 has 6 F (2 at 2.58 and 4 at 2.66 Å) [KF₆ octahedron, angles 83 to 97°]. K2 has 8 F at 2.64 to 3.49 Å [1 more F at 3.94 Å]. Gd has 6 F (2 at 2.22, 2 at 2.23 and 2 at 2.24 Å) [GdF₆ octahedron]. F1 has 1 Gd at 2.22 Å and 4 K (2 at 2.58 to 2.66 and 2 at 3.04 to 3.17 Å). F2 has 1 Gd at 2.24 Å and 4 K (3 at 2.65 to 2.90 and 1 at 3.49 Å). F3 has 1 Gd at 2.23 Å and 3 K (1 at 2.64, 1 at 2.66 and 1 at 2.70 Å). The shortest K–K distance is 3.69 Å and K–Gd 3.77 Å.", "Formation energy: −3.347 eV per atom, from bcc K (space group Im-3m), hcp Gd (space group P6_3/mmc, antiferromagnetic in PBE+D3, unlike the real metal) and F₂ molecules.", "Magnetism: undecided, since the lowest states are too close to rank with confidence. One has opposed spins and no net moment, and the results here are for another, which is ferromagnetic, with a net moment of 7.00 μB per formula unit (μ₀M = 0.425 T). The moments within atomic spheres, whose radii are about 0.4 of each atom's shortest bond and so grow with it, are Gd 6.78 μB.", "Band gap (PBE+D3): 4.55 eV, from the top of the valence bands at Γ in the majority spin to the bottom of the conduction bands at the zone-boundary point k = (0.5, 0, 0) in the other. The least direct gap within one spin is 5.43 eV, at the zone-boundary point k = (0.5, 0, 0). Here k is in the reciprocal axes of the conventional cell."]}, "run_times": {"this_calculation": ["PBE+D3 single point, 11 runs (spin-polarised): from 27 s (20 atoms, 18 k-points, light settings) to 70 s (40 atoms, 12 k-points, light settings) on 4 vCPUs, summing to 7.4 min.", "PBE+D3 single point, 3 runs (spin-polarised): from 7 s (40 atoms, 12 k-points, light settings) to 19 s (20 atoms, 96 k-points) on 16 vCPUs (AMD EPYC), summing to 40 s.", "PBE+D3 relaxation (20 atoms, 24 k-points, spin-polarised, 4 steps): 12 s on 16 vCPUs (Intel Xeon).", "PBE+D3 single point with band energies, 2 runs (20 atoms, 96 k-points, spin-polarised): 17 s (bands at 47 k-points) and 34 s (bands at 80 k-points) on 16 vCPUs.", "s-dftd3, D3 dispersion energies at several volumes (20 atoms): 1 s on 4 vCPUs (AMD EPYC).", "Together these used 57 vCPU-minutes."]}}